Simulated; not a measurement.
{"material": "amorphous Sb₂₂Ge₈S₇₀", "family": "selector and phase-change alloys", "design": {"base": "S", "second": "Sb", "second_percent": 22, "third": "Ge", "third_percent": 8, "fourth": null, "fourth_percent": 0}, "nominal_atomic_percent": {"Ge": 8.0, "S": 70.0, "Sb": 22.0}, "method": "One cell of this glass, which learned potentials quenched from the melt and DFT then relaxed. One cell's values scatter about the glass's. The melts were cooled under a load, which was chosen to bring six trial glasses near their measured densities. So fast a quench leaves more disorder than a real glass has, and the composition may really crystallise or unmix. VASP then calculated the cells in r²SCAN+rVV10 at one k-point, without spin. A cell counts as relaxed if no force is over 0.15 eV/Å. A learned potential proposes how the ions follow a strain or a field, and directions in which it slides are pinned. That can leave one cell's modulus a fifth too high. The moduli are Voigt's averages, an upper bound. Neighbours are counted within 0.4 Å of the sum of their covalent radii but not across four-membered rings, and their means are over the atoms. The mean bond length averages each kind of bond's median. The formation energy is from the elements' crystals and molecules, whose runs had their own cutoff and k-meshes, with no correction. The electrons' responses are plain r²SCAN's. The spectrum is of independent electrons on a finer mesh, with the empty bands raised by HSE06's shift. Tauc's line is fitted where α is 100,000 to 400,000 per cm. The index is at 1550 nm, from that spectrum alone. The index leaves out the defects' absorption, below the Tauc gap or under 0.25 eV in r²SCAN. A nearly gapless cell's index can be a fifth from the others'.", "check_against_measurements": {"summary": "Against measurements on chalcogenide films and glasses, this method's mean error, and its root-mean-square error in a change, were: density 3% low and 4% (32 cases, and 1 with no value); Young's modulus 14% low and 20% (32 cases); index 7% high and 11% (18 cases); dielectric constant κ 4% high and 24% (8 cases, and 2 with no value); Tauc gap 22% low and 29% (27 cases). Over amorphous materials of all sorts, they were 1% high and 2% for 50 bond lengths, and 1% high and 13% for 53 coordination numbers. Between like materials the Tauc gap did no better than predicting no change. There were too few cases to judge dielectric constant κ. No formation energy or thermal conductivity was compared.", "properties": {"density": {"bar": "met", "least_change_taken_as_resolved": "10%"}, "Young's modulus": {"bar": "missed, with an error in a change of 20%, against a bar of 13% and 44% for predicting no change", "least_change_taken_as_resolved": "22%"}, "refractive index": {"bar": "missed, with an error in a change of 11%, against a bar of 3.5% and 22% for predicting no change", "least_change_taken_as_resolved": "13%"}, "mean bond length": {"bar": "missed, with an error in a change of 2.7% among films, against a bar of 2% and 22% for predicting no change", "least_change_taken_as_resolved": "4%"}, "mean coordination number": {"bar": "missed, with an error in a change of 13% (15% among films), against a bar of 10% and 69% for predicting no change", "least_change_taken_as_resolved": "17%"}}, "failed": {"Tauc gap, between like materials": "an error in a change of 29%, against a bar of 9% and 24% for predicting no change"}}, "atoms_in_the_cell": {"Ge": 8, "S": 70, "Sb": 22}, "density_g_per_cm3": 3.366, "youngs_modulus_gpa": 17.302, "mean_coordination": 2.5, "mean_bond_length_angstrom": 2.369, "formation_energy_ev_per_atom": -0.159, "bulk_modulus_gpa": 13.579, "shear_modulus_gpa": 6.718, "failures": [], "structure_from_the_learned_potential": {"cubic_cell_side_angstrom": 13.898, "positions_angstrom": {"Ge": [[9.841, 4.682, 5.927], [1.481, 9.075, 0.039], [7.495, 2.984, 3.997], [1.451, 1.805, 10.559], [4.508, 4.871, 8.105], [6.411, 2.773, 9.013], [11.739, 6.781, 7.78], [6.767, 5.097, 1.991]], "S": [[6.396, 0.719, 9.815], [13.848, 3.969, 12.435], [4.983, 11.408, 10.6], [4.135, 6.684, 5.603], [10.293, 5.6, 3.948], [9.554, 11.157, 7.73], [0.72, 4.903, 5.032], [1.727, 0.628, 12.511], [1.93, 7.574, 12.437], [9.061, 2.61, 5.54], [1.677, 3.924, 11.355], [13.573, 1.297, 3.981], [5.182, 6.871, 7.351], [6.129, 1.226, 0.511], [12.385, 0.539, 5.458], [10.308, 7.568, 13.014], [8.483, 6.189, 6.798], [7.716, 10.596, 8.272], [13.243, 12.655, 6.004], [5.577, 10.084, 6.073], [5.441, 3.115, 7.034], [2.318, 5.024, 8.2], [13.358, 1.427, 9.733], [10.82, 4.635, 11.115], [4.769, 0.135, 13.377], [13.748, 6.895, 8.64], [6.18, 9.044, 2.611], [7.548, 12.474, 2.15], [10.255, 0.396, 10.335], [2.098, 8.347, 2.141], [5.077, 1.683, 2.292], [13.626, 9.774, 10.792], [6.497, 8.215, 10.382], [6.166, 1.15, 3.906], [8.084, 3.228, 1.837], [13.238, 9.606, 0.274], [2.974, 1.347, 9.079], [4.835, 5.033, 0.893], [7.83, 13.162, 5.786], [7.557, 4.812, 12.437], [11.743, 10.576, 3.832], [3.382, 1.696, 13.086], [2.658, 8.875, 8.445], [5.073, 7.916, 11.778], [10.103, 0.859, 0.03], [11.556, 4.57, 7.322], [7.79, 9.8, 13.526], [8.59, 3.211, 9.104], [12.823, 12.821, 12.515], [10.565, 12.163, 3.393], [6.383, 4.899, 4.193], [0.437, 8.344, 3.344], [3.152, 13.735, 6.016], [1.925, 10.478, 5.726], [11.597, 8.192, 6.08], [2.047, 3.39, 5.371], [2.684, 2.907, 3.484], [10.235, 10.489, 11.44], [4.122, 11.9, 3.21], [10.827, 9.075, 2.67], [1.432, 5.396, 1.077], [9.44, 13.141, 7.034], [12.223, 3.779, 1.406], [1.405, 12.114, 9.041], [5.291, 4.376, 10.14], [2.779, 10.781, 13.472], [13.074, 0.306, 2.214], [10.542, 7.739, 9.427], [8.052, 6.765, 1.382], [7.652, 12.874, 12.431]], "Sb": [[11.973, 6.869, 11.269], [4.235, 9.599, 4.112], [0.61, 3.12, 0.809], [8.231, 1.254, 11.45], [1.923, 12.506, 4.291], [9.536, 5.357, 13.793], [9.518, 11.64, 13.546], [11.935, 1.189, 11.974], [5.963, 10.888, 1.047], [12.122, 11.755, 10.448], [9.429, 7.653, 4.978], [1.706, 6.763, 6.557], [8.336, 11.33, 4.146], [0.33, 9.821, 8.401], [3.226, 9.566, 11.287], [7.246, 10.602, 10.827], [8.593, 5.411, 10.28], [1.167, 0.232, 7.596], [3.201, 5.285, 2.743], [11.022, 1.713, 2.071], [3.673, 11.097, 7.454], [12.613, 7.674, 1.628]]}}, "structure_relaxed_by_dft": {"cubic_cell_side_angstrom": 13.951, "positions_angstrom": {"Ge": [[10.005, 4.693, 5.927], [1.394, 9.137, 13.663], [7.602, 2.904, 4.123], [1.386, 1.89, 10.575], [4.43, 4.654, 7.971], [6.313, 2.7, 9.104], [11.896, 6.793, 7.829], [6.787, 4.955, 2.087]], "S": [[6.303, 0.717, 10.081], [13.88, 4.03, 12.437], [5.062, 11.423, 10.93], [4.268, 6.75, 5.561], [10.462, 5.657, 3.968], [9.243, 10.898, 7.876], [0.606, 6.033, 4.712], [1.547, 0.749, 12.538], [2.23, 7.576, 12.348], [9.274, 2.599, 5.587], [1.611, 4.033, 11.274], [0.098, 0.946, 3.631], [5.194, 6.673, 7.399], [5.79, 1.207, 0.808], [12.858, 0.404, 5.193], [10.239, 7.435, 13.064], [8.612, 6.161, 6.818], [7.507, 11.38, 8.753], [13.508, 12.518, 5.886], [5.692, 10.078, 6.309], [5.479, 2.881, 7.053], [2.251, 4.582, 7.64], [13.332, 1.529, 9.731], [10.776, 4.518, 11.123], [4.363, 0.176, 13.819], [13.905, 6.948, 8.704], [6.345, 9.155, 2.651], [7.586, 12.586, 2.048], [10.227, 0.353, 10.34], [2.235, 8.787, 1.815], [4.966, 1.665, 2.73], [13.39, 9.771, 10.792], [6.848, 8.448, 10.378], [6.248, 1.068, 4.169], [8.085, 3.076, 1.922], [13.145, 9.17, 13.851], [2.939, 1.322, 9.134], [4.84, 4.85, 0.984], [8.213, 13.229, 5.799], [7.449, 4.799, 12.436], [11.687, 10.577, 3.887], [3.242, 1.813, 13.06], [2.775, 9.023, 8.968], [5.505, 7.878, 11.74], [10.109, 0.717, 0.083], [11.762, 4.594, 7.296], [7.666, 9.929, 13.61], [8.509, 3.106, 9.209], [12.811, 12.826, 12.406], [10.647, 12.216, 3.273], [6.457, 4.805, 4.306], [0.633, 9.19, 3.042], [3.17, 13.648, 6.116], [2.136, 10.327, 5.958], [11.68, 8.29, 6.194], [0.706, 4.026, 4.558], [2.594, 3.482, 3.827], [10.095, 10.567, 11.6], [4.394, 11.911, 3.474], [10.916, 9.049, 2.686], [1.365, 5.618, 1.065], [9.846, 12.643, 6.855], [12.223, 3.678, 1.3], [1.438, 12.163, 9.195], [5.115, 4.333, 10.086], [2.374, 10.959, 12.823], [13.297, 0.115, 1.875], [10.585, 7.618, 9.464], [8.034, 6.642, 1.413], [7.617, 13.005, 12.588]], "Sb": [[11.928, 6.727, 11.376], [4.423, 9.537, 4.276], [0.658, 3.274, 0.76], [8.271, 1.359, 11.474], [1.917, 12.325, 4.444], [9.451, 5.229, 13.852], [9.428, 11.875, 13.893], [11.966, 1.168, 11.933], [5.754, 11.038, 1.241], [11.936, 11.772, 10.401], [9.548, 7.676, 5.034], [1.915, 6.84, 6.74], [8.424, 11.426, 4.06], [0.37, 9.889, 8.549], [3.582, 9.44, 11.326], [7.449, 10.777, 11.213], [8.57, 5.369, 10.319], [1.18, 0.171, 7.7], [3.215, 5.63, 2.69], [11.24, 1.534, 2.059], [3.847, 11.247, 7.567], [12.899, 7.715, 1.889]]}}, "run_times": ["melt and quench on a learned NEP in LAMMPS, and an anneal on PET-MAD-S 1.6, 6 runs (100 atoms): 750 to 1,045 s each on 4 vCPUs (AMD EPYC, Intel Xeon).", "r²SCAN+rVV10 relaxation in VASP, 6 runs (100 atoms): 785 to 1,407 s each on 16 vCPUs (AMD EPYC, Intel Xeon).", "r²SCAN response to a field in VASP, 3 runs (100 atoms): 1,414 to 2,064 s each on 16 vCPUs (Intel Xeon).", "r²SCAN+rVV10 force constants in VASP, 2 runs (100 atoms): 395 to 611 s each on 16 vCPUs (Intel Xeon).", "r²SCAN+rVV10 elastic constants in VASP, 6 runs (100 atoms): 856 to 1,220 s each on 16 vCPUs (AMD EPYC, Intel Xeon).", "HSE06 levels in VASP, 4 runs (100 atoms): 134 to 1,249 s each on 16 vCPUs (AMD EPYC, Intel Xeon).", "r²SCAN optical spectrum in VASP, 4 runs (100 atoms): 411 to 889 s each on 16 vCPUs (AMD EPYC, Intel Xeon).", "r²SCAN+rVV10 force constants in VASP, with no result: 414 s on 16 vCPUs (AMD EPYC).", "r²SCAN response to a field in VASP, with no result: 71 s on 16 vCPUs (Intel Xeon)."]}